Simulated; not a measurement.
{"formula": "Ni4Zn5", "space_group": "I4/mmm", "property": "Bader charges", "method": {"name": "r²SCAN, with Bader's analysis of the density", "program": "our DFT code", "known_error": "In our tests on over 100 crystals, our DFT code's and VASP's mean charges of an element differed by 0.01 e in the median, and by about 0.3 e at most, in perchlorates, where our DFT code's match a calculation with all the electrons."}, "notes": ["Sites are numbered by element in the order of the structure's list, and are given only where an element's atoms differ by 0.05 e or more.", "A Bader charge is not an oxidation state: in a salt it's usually smaller, and in an alloy it also counts how the atoms share the space.", "Our own script averages the atoms' charges, and gives any maximum of the density on a bond between two like atoms of a non-metal or metalloid to those atoms.", "Electrons between the atoms, as in an electride, count as an atom's unless the density has a maximum there."], "structure": {"cell": {"a": 7.6, "c": 3.697}, "sites": [["Ni", "8i", 0.3363, 0, 0], ["Zn", "2a", 0, 0, 0], ["Zn", "8h", 0.3287, 0.3287, 0]], "relaxed_in": "r²SCAN", "starting_structure": "a calculated one from the Alexandria database"}, "values": {"mean_charges_e": {"Ni": -0.19, "Zn": 0.15}, "charges_of_unlike_sites_e": {"Zn1": 0.09, "Zn2": 0.17}, "mean_basin_volumes_Å3": {"Ni": 12.0, "Zn": 11.8}}, "ground_state": {"method": "r²SCAN", "program": "our DFT code", "energy_above_hull_meV_per_atom": 88, "magnetic_order": "none"}, "run_times": {"this_property": ["Our DFT code, r²SCAN single point with Bader charges (9 atoms, 1,029 k-points): 37 s on 4 vCPUs (Intel Xeon)."]}}